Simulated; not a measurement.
{"material": "amorphous Ga₇₄Al₂₆ oxide", "family": "amorphous oxide semiconductors", "design": {"base": "Ga", "second": "Al", "second_percent": 26, "third": null, "third_percent": 0, "fourth": null, "fourth_percent": 0}, "nominal_atomic_percent": {"Al": 10.4, "Ga": 29.6, "O": 60.0}, "method": "One cell of this glass, which learned potentials quenched from the melt and DFT then relaxed. One cell's values scatter about the glass's. Springs kept the hot anions from pairing. So fast a quench leaves more disorder than a real glass has, and the composition may really crystallise or unmix. VASP then calculated the cells in r²SCAN+rVV10 at one k-point, without spin. A cell counts as relaxed if no force is over 0.15 eV/Å. A learned potential proposes how the ions follow a strain or a field, and directions in which it slides are pinned. That can leave one cell's modulus a fifth too high. The moduli are Voigt's averages, an upper bound. Neighbours are counted within 1.32 times the cation's usual distance to its three nearest anions, and their means are over the cations. The mean bond length averages each kind of bond's median. The formation energy is from the elements' crystals and molecules, whose runs had their own cutoff and k-meshes, with no correction. The electrons' responses are plain r²SCAN's. The spectrum is of independent electrons on a finer mesh, with the empty bands raised by HSE06's shift. Tauc's line is fitted where α is 30,000 to 200,000 per cm, and no gap is given where it ends well below the cells' lowest transitions. The index is at 633 nm, from ε∞ in a finite field, with that spectrum's dispersion.", "check_against_measurements": {"summary": "Against measurements on dense films and bulk glasses of oxides and oxynitrides, this method's mean error, and its root-mean-square error in a change, were: density 1% low and 5% (45 cases); Young's modulus 18% low and 21% (29 cases); index 1% high and 3% (34 cases); dielectric constant κ 3% low and 37% (76 cases); Tauc gap 13% low and 23% (31 cases, and 1 with no value). Over amorphous materials of all sorts, they were 1% high and 2% for 50 bond lengths, and 1% high and 13% for 53 coordination numbers. No formation energy or thermal conductivity was compared.", "properties": {"density": {"bar": "met", "least_change_taken_as_resolved": "12%"}, "Young's modulus": {"bar": "missed, with an error in a change of 21% (23% among films), against a bar of 11% and 64% for predicting no change", "least_change_taken_as_resolved": "26%"}, "refractive index": {"bar": "missed, with an error in a change of 4.1% among films, against a bar of 3.5% and 19% for predicting no change", "least_change_taken_as_resolved": "7%"}, "dielectric constant κ": {"bar": "missed, with an error in a change of 37% (45% among films), against a bar of 15% and 90% for predicting no change", "least_change_taken_as_resolved": "57%"}, "mean bond length": {"bar": "missed, with an error in a change of 2.7% among films, against a bar of 2% and 22% for predicting no change", "least_change_taken_as_resolved": "4%"}, "mean coordination number": {"bar": "missed, with an error in a change of 13% (15% among films), against a bar of 10% and 69% for predicting no change", "least_change_taken_as_resolved": "17%"}}}, "atoms_in_the_cell": {"Al": 10, "Ga": 30, "O": 60}, "density_g_per_cm3": 4.924, "youngs_modulus_gpa": 137.113, "mean_coordination": 4.6, "mean_bond_length_angstrom": 1.875, "formation_energy_ev_per_atom": -2.302, "static_dielectric_constant": 10.909, "refractive_index": 1.86, "bulk_modulus_gpa": 120.378, "shear_modulus_gpa": 52.327, "electronic_dielectric_constant": 3.373, "hse06_gap_between_levels_at_gamma_ev": 3.756, "failures": [], "structure_from_the_learned_potential": {"cubic_cell_side_angstrom": 10.403, "positions_angstrom": {"Al": [[1.099, 5.635, 5.575], [9.265, 2.437, 10.014], [6.008, 7.301, 6.709], [4.145, 4.88, 6.312], [8.034, 5.733, 8.742], [1.028, 2.865, 4.105], [5.782, 9.907, 9.729], [7.423, 1.536, 5.039], [7.023, 0.491, 2.362], [9.508, 7.09, 0.674]], "Ga": [[4.337, 2.464, 5.049], [4.474, 8.755, 2.693], [7.191, 8.828, 4.509], [3.145, 7.851, 5.641], [6.038, 2.246, 10.233], [10.072, 7.215, 3.599], [8.172, 9.875, 7.579], [1.085, 0.59, 8.957], [9.956, 0.202, 3.167], [1.658, 0.28, 5.835], [3.436, 7.259, 10.214], [4.254, 4.307, 1.31], [8.59, 4.372, 4.55], [0.744, 3.074, 7.336], [9.219, 7.241, 6.419], [2.019, 3.298, 10.225], [10.292, 4.103, 1.764], [8.941, 9.714, 0.158], [5.49, 4.893, 8.988], [1.134, 8.278, 7.881], [7.377, 3.528, 2.214], [5.019, 10.138, 6.55], [2.792, 1.283, 2.202], [0.991, 5.687, 9.15], [5.565, 5.768, 3.706], [1.514, 9.148, 1.575], [6.376, 7.322, 0.71], [3.841, 1.858, 8.02], [7.936, 2.761, 7.594], [2.116, 5.836, 2.422]], "O": [[0.058, 8.553, 0.365], [7.481, 9.538, 9.273], [8.0, 1.08, 6.789], [1.05, 3.806, 5.661], [2.924, 2.109, 3.895], [4.496, 8.348, 6.866], [0.265, 8.875, 3.016], [1.418, 4.101, 2.87], [0.455, 6.499, 7.118], [7.845, 3.18, 5.676], [5.455, 7.159, 2.264], [2.568, 7.528, 1.472], [6.076, 7.097, 4.927], [5.134, 0.431, 8.37], [1.935, 9.456, 9.007], [6.163, 9.542, 3.114], [9.612, 3.233, 3.459], [5.923, 3.605, 1.092], [7.614, 2.03, 9.401], [5.041, 4.309, 4.893], [9.868, 6.108, 2.078], [1.623, 8.838, 6.14], [5.995, 0.605, 0.752], [3.275, 2.76, 1.124], [4.194, 5.51, 10.268], [7.285, 4.998, 3.318], [6.891, 2.054, 3.206], [5.035, 8.348, 10.185], [3.583, 8.827, 4.23], [0.395, 2.795, 0.446], [0.612, 1.111, 4.505], [8.242, 0.149, 4.192], [4.865, 3.091, 9.103], [1.375, 6.573, 4.021], [2.48, 1.747, 9.25], [8.629, 3.663, 0.907], [7.684, 6.811, 7.366], [1.731, 4.142, 8.496], [3.418, 9.988, 1.731], [3.376, 0.694, 6.435], [8.794, 7.96, 4.732], [9.655, 5.71, 5.141], [6.796, 9.122, 6.393], [2.235, 6.996, 8.858], [3.717, 3.208, 6.701], [1.524, 5.138, 0.551], [0.794, 1.241, 7.193], [7.169, 4.322, 8.188], [2.86, 6.012, 5.93], [6.774, 6.012, 9.934], [9.6, 3.261, 8.325], [1.079, 0.593, 1.878], [9.652, 8.787, 7.479], [8.658, 0.357, 1.673], [3.882, 5.254, 2.794], [5.667, 1.193, 5.411], [8.044, 8.026, 0.959], [5.112, 5.838, 7.42], [9.577, 6.107, 9.569], [9.781, 0.698, 9.58]]}}, "structure_relaxed_by_dft": {"cubic_cell_side_angstrom": 10.385, "positions_angstrom": {"Al": [[1.099, 5.613, 5.574], [9.251, 2.432, 9.985], [5.997, 7.285, 6.707], [4.146, 4.856, 6.302], [8.012, 5.718, 8.739], [1.023, 2.857, 4.085], [5.76, 9.891, 9.723], [7.411, 1.541, 5.027], [7.007, 0.494, 2.374], [9.499, 7.079, 0.681]], "Ga": [[4.335, 2.453, 5.026], [4.45, 8.738, 2.682], [7.16, 8.805, 4.507], [3.126, 7.817, 5.627], [6.022, 2.242, 10.217], [10.055, 7.216, 3.608], [8.168, 9.863, 7.583], [1.086, 0.588, 8.965], [9.928, 0.218, 3.147], [1.65, 0.263, 5.809], [3.426, 7.25, 10.199], [4.254, 4.307, 1.323], [8.586, 4.369, 4.525], [0.765, 3.052, 7.317], [9.208, 7.225, 6.428], [2.031, 3.312, 10.192], [10.302, 4.113, 1.719], [8.913, 9.695, 0.161], [5.473, 4.878, 8.978], [1.144, 8.279, 7.902], [7.393, 3.523, 2.198], [5.007, 10.101, 6.535], [2.779, 1.288, 2.182], [0.967, 5.676, 9.093], [5.567, 5.755, 3.701], [1.509, 9.143, 1.55], [6.372, 7.314, 0.724], [3.832, 1.841, 7.995], [7.927, 2.754, 7.576], [2.112, 5.838, 2.44]], "O": [[0.064, 8.536, 0.344], [7.451, 9.505, 9.266], [8.01, 1.074, 6.761], [1.034, 3.792, 5.637], [2.907, 2.106, 3.883], [4.478, 8.312, 6.862], [0.259, 8.869, 2.998], [1.422, 4.105, 2.872], [0.454, 6.451, 7.129], [7.836, 3.183, 5.66], [5.437, 7.141, 2.268], [2.565, 7.51, 1.486], [6.076, 7.087, 4.926], [5.128, 0.426, 8.356], [1.968, 9.445, 9.041], [6.14, 9.523, 3.101], [9.591, 3.218, 3.423], [5.925, 3.616, 1.085], [7.601, 2.016, 9.381], [5.05, 4.292, 4.885], [9.865, 6.102, 2.084], [1.608, 8.804, 6.143], [5.981, 0.6, 0.764], [3.279, 2.761, 1.12], [4.168, 5.498, 10.254], [7.291, 5.011, 3.293], [6.86, 2.065, 3.204], [5.021, 8.334, 10.178], [3.583, 8.834, 4.241], [0.409, 2.763, 0.428], [0.6, 1.111, 4.491], [8.205, 0.158, 4.16], [4.847, 3.08, 9.08], [1.385, 6.586, 4.042], [2.478, 1.749, 9.231], [8.624, 3.679, 0.865], [7.664, 6.797, 7.365], [1.758, 4.142, 8.457], [3.403, 9.971, 1.712], [3.368, 0.681, 6.415], [8.79, 7.979, 4.75], [9.645, 5.71, 5.127], [6.782, 9.102, 6.399], [2.232, 6.985, 8.839], [3.702, 3.193, 6.677], [1.485, 5.129, 0.542], [0.797, 1.216, 7.182], [7.154, 4.31, 8.177], [2.855, 5.976, 5.926], [6.754, 6.008, 9.923], [9.597, 3.266, 8.312], [1.063, 0.61, 1.86], [9.651, 8.763, 7.503], [8.633, 0.384, 1.66], [3.874, 5.25, 2.815], [5.667, 1.184, 5.405], [8.04, 8.019, 0.992], [5.102, 5.825, 7.404], [9.544, 6.101, 9.562], [9.747, 0.687, 9.541]]}}, "run_times": ["melt and quench on the learned potential PET-MAD-S 1.6 (with VASP's single points, to correct its pressure), 6 runs (100 atoms): 1,933 to 3,577 s each on 16 vCPUs (AMD EPYC, Intel Xeon).", "r²SCAN+rVV10 relaxation in VASP, 6 runs (100 atoms): 497 to 1,287 s each on 16 vCPUs (AMD EPYC, Intel Xeon).", "r²SCAN response to a field in VASP, 4 runs (100 atoms): 1,403 to 2,551 s each on 16 vCPUs (AMD EPYC, Intel Xeon).", "r²SCAN+rVV10 force constants in VASP, 4 runs (100 atoms): 975 to 3,119 s each on 16 vCPUs (AMD EPYC).", "r²SCAN+rVV10 elastic constants in VASP, 6 runs (100 atoms): 1,065 to 3,089 s each on 16 vCPUs (AMD EPYC, Intel Xeon).", "HSE06 levels in VASP, 4 runs (100 atoms): 212 to 297 s each on 16 vCPUs (AMD EPYC).", "r²SCAN optical spectrum in VASP, 4 runs (100 atoms): 1,276 to 2,328 s each on 16 vCPUs (AMD EPYC)."]}